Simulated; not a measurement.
{"formula": "Mg(OH)2", "space_group": "P-3m1", "property": "the electronic and static permittivities, Born charges and optical vibrations at Γ", "method": {"name": "a repeat of the dielectric response, starting from the crystal as relaxed in r²SCAN+rVV10", "program": "VASP 6.6.1", "run_in": "r²SCAN+rVV10", "the_first_calculation_was_run_in": "r²SCAN+rVV10", "as_run": ["VASP calculated the response to a field from finite fields, and the vibrations at Γ from displacements in r²SCAN+rVV10, for the crystal as our DFT code relaxed it."], "by_quantity": ["birefringence: r²SCAN+rVV10, of the electrons alone, at long wavelengths; in size", "refractive index: r²SCAN+rVV10, of the electrons alone, at long wavelengths"], "the_first_calculation_in_general": "Perturbation theory gives the electronic permittivity and, except in most magnets, the Born charges. Where it can't take the ground state's functional, another stands in. Harmonic vibrations give the ions' part. Against measurements, r²SCAN's electronic permittivity was typically 5% off (HSE06's 2%), at worst 31% high or 66% low, and the top frequency 3%. Across 120 crystals, r²SCAN's static permittivity was typically 4% off below 20, and 21% above. Our DFT code gives the electrons' response and force constants. A repeat uses VASP. Our own scripts take slopes where runs give only forces or Berry phases, impose symmetry and sum rules, find the modes, and apply Gonze and Lee's formulas.", "caveats": ["VASP's response to a field is on a fixed k-mesh, and unlike our DFT code's has no test of its own error."]}, "notes": ["VASP calculated the response to a field from finite fields, and the vibrations at Γ from displacements in r²SCAN+rVV10, for the crystal as our DFT code relaxed it.", "VASP's response to a field is on a fixed k-mesh, and unlike our DFT code's has no test of its own error. We set its finite fields up to 2.5 times as strong as those from which VASP warns of tunnelling."], "structure": {"cell": {"a": 3.134, "c": 4.612}, "sites": [["Mg", "1a", 0, 0, 0], ["O", "2d", "1/3", "2/3", 0.2249], ["H", "2d", "1/3", "2/3", 0.4333]], "relaxed_in": "r²SCAN+rVV10", "starting_structure": "a measured one from the Crystallography Open Database"}, "values": {"electronic_permittivity": 2.51, "static_permittivity": 7.5, "refractive_index": 1.584, "birefringence": 0.002, "lowest_optical_vibration_at_Γ_in_cm⁻¹": 292, "highest_vibration_at_Γ_without_the_longitudinal_shift_in_cm⁻¹": 3795, "highest_vibration_at_Γ_with_the_longitudinal_shift_in_cm⁻¹": 3817}, "notes_on_the_results": {"notes": ["Electronic permittivity ε∞, with the ions held: 2.51 in the plane of a and b and 2.51 along c, with a mean of 2.51. Well below the gap and above the vibrations, the mean gives a refractive index of 1.584, and the birefringence is 0.002, with the higher index for a field along c.", "Born charges in e, as means over directions: Mg +2.02, O −1.42, H +0.41.", "Static permittivity, with the ions free and the cell held: 9.21 in the plane of a and b and 4.05 along c, with a mean of 7.49. Of the 4.98 that the ions add to the mean, 3.00 comes from the vibration at 400 cm⁻¹ (kinetic energy 92% H), 1.47 from that at 382 cm⁻¹ (58% Mg and 38% O) and 0.50 from that at 491 cm⁻¹ (58% Mg and 40% O). The polar vibrations' mean frequency, weighted by what each adds and taken over inverse squares, is 401 cm⁻¹.", "Optical vibrations at Γ, without the longitudinal shift, in cm⁻¹: 292 (×2), 382* (×2), 400* (×2), 468, 491*, 860 (×2), 3748, 3795*. Those marked * are infrared-active. The lowest one's kinetic energy is 99% O, and the highest one's 94% H. With the field that a long polar wave brings, the highest frequency in any direction is 3817 cm⁻¹."]}, "run_times": {"this_calculation": ["VASP, r²SCAN+rVV10 finite-field permittivity and Born charges with their ground state (5 atoms, 144 k-points): 6.2 min on 16 vCPUs (AMD EPYC).", "VASP, r²SCAN+rVV10 forces in one displaced cell for Γ phonons, 5 runs (5 atoms, 288 k-points): 22 to 41 s each on 16 vCPUs, summing to 2.4 min.", "Together these used 2.3 vCPU-hours."]}}